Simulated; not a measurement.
{"formula": "DyRh3Si2", "space_group": "P6/mmm", "property": "orbital make-up of the electronic states", "method": {"name": "r²SCAN, with Löwdin's projections of the states", "program": "our DFT code", "known_error": "In our tests on 61 crystals, our DFT code and VASP agreed within 0.05 eV on a centre and 1 point on a share nine times in ten, but another choice of orbitals often changes a share by 10 to 60% of itself, and typically moves a centre by 0.1 eV, or by 0.3 for an early metal's d and 0.7 for a metal's p."}, "notes": ["Our DFT code projects the states on free atoms' orbitals, made orthogonal by Löwdin's method, and our own script averages over energy, so counts and shares are approximate.", "A shell's centre is the mean energy of the middle 80% of its filled states, over all its element's atoms, and its marks are the means around their 10% and 90% points. Its count includes its share of the bonds, so a formally empty shell has one too.", "Energies are from the Fermi level, and states are counted down to −12 eV, or −17 for Dy 5d and Si 3p. A shell may have gaps between its marks, so its centre is a mean and needn't be a level. Weight in a distant band can pull a mark far out, and the centre too.", "Densities of states are of both spins, and are converged to about 5%, except beside narrow peaks and in dips. Those at the Fermi level are averaged over about 0.1 eV, so beside a steep edge they take in its tail.", "The rest of the states lies in shells that aren't named, such as most elements' outer s, or in no orbital, as between the atoms. Most metals' empty p shells aren't projected on, so their neighbours' counts and shares take in part of that weight.", "The d shell of Dy is wide enough to take in part of the neighbours' states, so its weight in the filled states and at the Fermi level can be too high.", "The remaining notes are on the crystal's structure and ground state.", "A real form can lie above another if it is made at high pressure or temperature. DFT can also misrank two forms, as r²SCAN puts rutile above anatase, and hcp Co above bcc.", "Dy is calculated as trivalent, with its 4f electrons held in the core, so their moment and levels are left out. Its PAW file is pslibrary's, regenerated with an added f projector that was set by agreement with VASP."], "structure": {"cell": {"a": 5.486, "c": 3.638}, "sites": [["Dy", "1a", 0, 0, 0], ["Rh", "3g", 0.5, 0, 0.5], ["Si", "2c", "1/3", "2/3", 0]], "relaxed_in": "r²SCAN", "starting_structure": "a calculated one from the Materials Project"}, "values": {"filled_shells": {"Dy 5d": {"electrons_per_atom": 2.0, "centre_eV": -2.9, "lower_mark_eV": -7.3, "upper_mark_eV": -0.6}, "Rh 4d": {"electrons_per_atom": 8.4, "centre_eV": -3.22, "lower_mark_eV": -5.8, "upper_mark_eV": -1.3}, "Si 3p": {"electrons_per_atom": 2.7, "centre_eV": -4.4, "lower_mark_eV": -6.7, "upper_mark_eV": -1.2}}, "states_at_the_fermi_level_per_eV_per_atom": 0.24, "mean_states_per_eV_per_atom_in_ranges_from_the_fermi_level": {"−1.5 to 0 eV": 0.51, "−0.3 to 0 eV": 0.28, "0 to 0.3 eV": 0.24, "0 to 1.5 eV": 0.53}, "shares_at_the_fermi_level_percent": {"Rh 4d": 41, "Si 3p": 28, "Dy 5d": 18, "the rest": 14}, "states_at_the_fermi_level_per_eV_per_atom_of_its_element": {"Dy 5d": 0.25, "Rh 4d": 0.2, "Si 3p": 0.2}}, "ground_state": {"method": "r²SCAN", "program": "our DFT code", "energy_above_hull_meV_per_atom": 52, "magnetic_order_without_4f_moments": "none"}, "notes_on_the_results": {"notes": ["Within 1.5 eV of the Fermi level the density of states, per eV and atom and averaged over about 0.1 eV, is highest (1.09) at the lower end of that range. Within 1.5 eV of the Fermi level it is lowest (0.22) at +0.05 eV.", "The remaining notes are on the crystal's structure and ground state.", "The crystal lies 52 meV per atom above another structure of this formula, one built by analogy with a form of YRh₃Si₂, in space group Imma."]}, "run_times": {"this_property": ["Our DFT code, r²SCAN single point with density of states (6 atoms, 640 k-points, 3,528-point k-mesh for the density of states): 24 s on 4 vCPUs (AMD EPYC)."]}}